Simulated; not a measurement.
{"formula": "TlSrSeI", "space_group": "R3m", "property": "orbital make-up of the electronic states", "method": {"name": "r²SCAN+rVV10, with Löwdin's projections of the states", "program": "our DFT code", "known_error": "In our tests on 61 crystals, our DFT code and VASP agreed within 0.05 eV on a centre and 1 point on a share nine times in ten, but another choice of orbitals often changes a share by 10 to 60% of itself, and typically moves a centre by 0.1 eV, or by 0.3 for an early metal's d and 0.7 for a metal's p."}, "notes": ["Our DFT code projects the states on free atoms' orbitals, made orthogonal by Löwdin's method, and our own script averages over energy, so counts and shares are approximate.", "A shell's centre is the mean energy of the middle 80% of its filled states, over all its element's atoms, and its marks are the means around their 10% and 90% points. Its count includes its share of the bonds, so a formally empty shell has one too.", "Energies are from the valence-band top, and states are counted down to −17 eV. A shell may have gaps between its marks, so its centre is a mean and needn't be a level. Weight in a distant band can pull a mark far out, and the centre too.", "The shares of the highest filled and the lowest empty state are means over any states that are degenerate with them. Those within 0.3 eV can differ, since a flatter band nearby can outweigh that state.", "The rest of the states lies in shells that aren't named, such as most elements' outer s, or in no orbital, as between the atoms. Most metals' empty p shells aren't projected on, so their neighbours' counts and shares take in part of that weight.", "The empty d shell of Sr is projected on for the shares, and not for the counts.", "The d shell of Sr is wide enough to take in part of the neighbours' states, so its weight in the filled states can be too high.", "These states are calculated without spin–orbit coupling, which would split I 5p, Se 4p and Tl 6p.", "The remaining notes are on the crystal's structure and ground state.", "Without spin–orbit coupling, the gap in r²SCAN+rVV10 of a halide of Tl or Pb is typically about 10% too narrow.", "With spin–orbit coupling a gap in r²SCAN+rVV10 is usually too narrow, so it needn't be nearer the real one than the gap without."], "structure": {"cell": {"a": 4.498, "c": 24.977}, "sites": [["Tl", "3a", 0, 0, 0], ["Sr", "3a", 0, 0, 0.1963], ["Se", "3a", 0, 0, 0.5935], ["I", "3a", 0, 0, 0.7792]], "relaxed_in": "r²SCAN+rVV10", "starting_structure": "a calculated one from the Alexandria database"}, "values": {"filled_shells": {"Tl 6s": {"electrons_per_atom": 1.9, "centre_eV": -4.23, "lower_mark_eV": -5.1, "upper_mark_eV": -0.6}, "Tl 6p": {"electrons_per_atom": 1.0, "centre_eV": null, "lower_mark_eV": null, "upper_mark_eV": -0.8}, "Se 4p": {"electrons_per_atom": 5.1, "centre_eV": -1.3, "lower_mark_eV": -3.3, "upper_mark_eV": -0.6}, "I 5p": {"electrons_per_atom": 5.6, "centre_eV": -2.21, "lower_mark_eV": -2.9, "upper_mark_eV": -1.3}}, "shares_within_0.3_eV_of_the_valence_band_top_percent": {"Se 4p": 52, "Tl 6s": 18, "I 5p": 17, "Sr 4d": 8, "Tl 6p": 2, "the rest": 3}, "shares_within_0.3_eV_of_the_conduction_band_bottom_percent": {"Tl 6p": 60, "Sr 4d": 14, "Se 4p": 12, "I 5p": 1, "Tl 6s": 1, "the rest": 12}, "shares_of_the_highest_filled_state_percent": {"Se 4p": 50, "I 5p": 23, "Tl 6s": 19, "Sr 4d": 4, "the rest": 4}, "shares_of_the_lowest_empty_state_percent": {"Tl 6p": 55, "Se 4p": 17, "Sr 4d": 14, "I 5p": 1, "the rest": 13}}, "ground_state": {"method": "r²SCAN+rVV10", "program": "our DFT code", "energy_above_hull_meV_per_atom": 66, "magnetic_order": "none"}, "notes_on_the_results": {"notes": ["Part of Tl 6p lies far down, among the s bands, which pull its lower mark down to −11.8 eV, and can pull its centre too, which comes out at −3.15 eV, so neither is given as a value."]}, "run_times": {"this_property": ["Our DFT code, r²SCAN+rVV10 single point with density of states, 2 runs (4 atoms, 7×7×7 k-mesh, 15×15×15 k-mesh for the density of states): 24 to 29 s each on 16 vCPUs (Intel Xeon).", "Of these, the runs added for the analysis of the shells (methods run: r²SCAN+rVV10) used 6.4 vCPU-minutes.", "Of these, the runs added for the analysis of the band edges (methods run: r²SCAN+rVV10) used 7.7 vCPU-minutes.", "A calculation may also rest on runs that weren't added for it."]}}